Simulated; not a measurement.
{"series": "P in the voids of amorphous W–N", "what_changes": "the share of N", "about": "These values are gathered from the members' own records, and the series may have further members that aren't given here. A pair of members is compared in the methods that have both. The methods disagree on it if two put it in opposite orders, each by more than any stated margin, and it's otherwise too close to tell if one is within that margin. Signs are counted likewise. A percentage is null where the mean size is within the margin. Agreement between methods doesn't show that they're right.", "quantities": [{"quantity": "the mean solution energy of an extra atom that was put into a void, against its element, in eV", "methods_and_checks": ["Plane-wave PAW DFT, on paths that a learned potential proposed, in cells of 100 to 120 atoms that learned potentials quenched. The other methods are single points on them, and PBEsol's and RPBE's are scaled to their own volumes. This missed its check. It rests on three loose measurements of Cu's activation energy, with a mark of 25% on average. The last probably includes the energy of solution, and our mean top over the element is 58% under it. We found no value that we could use for amorphous Ta–N, Ta–Si–N, Ti–Si–N, W–N or a carbide. In 32 scored cases in metallic glasses the same barrier was on average 53% off, and too low in all. So these single hops' barriers and rates shouldn't be taken for those of long-range diffusion. No solution energy was checked. Sites differ, so in nitrides and carbides a case's mean solution energy has a standard error of about 0.24 eV (34% of its typical size), and its mean barrier one of 0.23 eV (18%). In other hosts those are 0.16 eV (26%) and 0.18 eV (16%)."], "members": [{"member": "amorphous W₄N", "note": "Its record has doubts on 1 of 6 places.", "PBEsol": -0.97, "RPBE": -0.63}, {"member": "amorphous W₂N", "note": "In 1 of 6 places it took a host atom's site. Its record has doubts on 3 of 6 places.", "r²SCAN": -0.78, "PBEsol": -1.0, "RPBE": -0.57}, {"member": "amorphous WN", "note": "In 1 of 6 places it took a host atom's site. Its record has doubts on 4 of 6 places.", "r²SCAN": 0.7, "PBEsol": 0.34, "RPBE": 0.84}]}, {"quantity": "the mean barrier of the lowest single hop that was found from where it came to rest, in eV", "methods_and_checks": ["Plane-wave PAW DFT, on paths that a learned potential proposed, in cells of 100 to 120 atoms that learned potentials quenched. The other methods are single points on them, and PBEsol's and RPBE's are scaled to their own volumes. This missed its check. It rests on three loose measurements of Cu's activation energy, with a mark of 25% on average. The last probably includes the energy of solution, and our mean top over the element is 58% under it. We found no value that we could use for amorphous Ta–N, Ta–Si–N, Ti–Si–N, W–N or a carbide. In 32 scored cases in metallic glasses the same barrier was on average 53% off, and too low in all. So these single hops' barriers and rates shouldn't be taken for those of long-range diffusion. No solution energy was checked. Sites differ, so in nitrides and carbides a case's mean solution energy has a standard error of about 0.24 eV (34% of its typical size), and its mean barrier one of 0.23 eV (18%). In other hosts those are 0.16 eV (26%) and 0.18 eV (16%)."], "members": [{"member": "amorphous W₄N", "note": "Its record has doubts on 1 of 6 places.", "r²SCAN": 1.53, "PBEsol": 1.55, "RPBE": 1.43}, {"member": "amorphous W₂N", "note": "In 1 of 6 places it took a host atom's site. Its record has doubts on 3 of 6 places.", "r²SCAN": 1.81, "PBEsol": 1.87, "RPBE": 1.67}, {"member": "amorphous WN", "note": "In 1 of 6 places it took a host atom's site. Its record has doubts on 4 of 6 places.", "r²SCAN": 1.48, "PBEsol": 1.41, "RPBE": 1.37}], "agreement": {"margin": 0.05, "all methods": {"on_each_member's_sign": {"agree": 3, "disagree": 0}, "on_each_pair's_order": {"agree": 2, "disagree": 0, "too_close_to_tell": 1}}, "PBEsol against r²SCAN": {"on_each_member's_sign": {"agree": 3, "disagree": 0}, "on_each_pair's_order": {"agree": 2, "disagree": 0, "too_close_to_tell": 1}, "mean_difference": 0.00333, "mean_absolute_difference_as_percent_of_the_mean_size": 3.1, "mean_absolute_difference_in_changes_between_members_as_percent_of_their_mean_size": 39.4}, "RPBE against r²SCAN": {"on_each_member's_sign": {"agree": 3, "disagree": 0}, "on_each_pair's_order": {"agree": 2, "disagree": 0, "too_close_to_tell": 1}, "mean_difference": -0.117, "mean_absolute_difference_as_percent_of_the_mean_size": 7.3, "mean_absolute_difference_in_changes_between_members_as_percent_of_their_mean_size": 12.1}}}, {"quantity": "the mean energy at that hop's top, against the guest's element, in eV", "methods_and_checks": ["Plane-wave PAW DFT, on paths that a learned potential proposed, in cells of 100 to 120 atoms that learned potentials quenched. The other methods are single points on them, and PBEsol's and RPBE's are scaled to their own volumes. This missed its check. It rests on three loose measurements of Cu's activation energy, with a mark of 25% on average. The last probably includes the energy of solution, and our mean top over the element is 58% under it. We found no value that we could use for amorphous Ta–N, Ta–Si–N, Ti–Si–N, W–N or a carbide. In 32 scored cases in metallic glasses the same barrier was on average 53% off, and too low in all. So these single hops' barriers and rates shouldn't be taken for those of long-range diffusion. No solution energy was checked. Sites differ, so in nitrides and carbides a case's mean solution energy has a standard error of about 0.24 eV (34% of its typical size), and its mean barrier one of 0.23 eV (18%). In other hosts those are 0.16 eV (26%) and 0.18 eV (16%)."], "members": [{"member": "amorphous W₄N", "note": "Its record has doubts on 1 of 6 places.", "r²SCAN": 0.89, "PBEsol": 0.59, "RPBE": 0.8}, {"member": "amorphous W₂N", "note": "In 1 of 6 places it took a host atom's site. Its record has doubts on 3 of 6 places.", "r²SCAN": 1.03, "PBEsol": 0.87, "RPBE": 1.1}, {"member": "amorphous WN", "note": "In 1 of 6 places it took a host atom's site. Its record has doubts on 4 of 6 places.", "r²SCAN": 2.17, "PBEsol": 1.75, "RPBE": 2.21}], "agreement": {"margin": 0.05, "all methods": {"on_each_member's_sign": {"agree": 3, "disagree": 0}, "on_each_pair's_order": {"agree": 3, "disagree": 0}}, "PBEsol against r²SCAN": {"on_each_member's_sign": {"agree": 3, "disagree": 0}, "on_each_pair's_order": {"agree": 3, "disagree": 0}, "mean_difference": -0.293, "mean_absolute_difference_as_percent_of_the_mean_size": 21.5, "mean_absolute_difference_in_changes_between_members_as_percent_of_their_mean_size": 20.3}, "RPBE against r²SCAN": {"on_each_member's_sign": {"agree": 3, "disagree": 0}, "on_each_pair's_order": {"agree": 3, "disagree": 0}, "mean_difference": 0.00667, "mean_absolute_difference_as_percent_of_the_mean_size": 4.9, "mean_absolute_difference_in_changes_between_members_as_percent_of_their_mean_size": 12.5}}}]}